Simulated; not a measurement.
{"material": "amorphous H₄₆Si₃₀N₁₄O₁₀ at 1.978 g/cm³", "nominal_atomic_percent": {"H": 46.0, "N": 14.0, "O": 10.0, "Si": 30.0}, "how_its_cells_were_made": "Learned potentials (NEPs) cooled 6 melts of about 150 atoms (starting temperature 2900 to 3500 K) at 6.4 to 31 K/ps, at the stated density. Of several coolings of each, the amorphous one of lowest energy was annealed by the learned potential PET-MAD. The amorphous ones were 6 from the NEP fitted to PBEsol. VASP, in r²SCAN+rVV10 without spin, then relaxed each glass's atoms at 0 K. Springs hindered gas molecules from forming while it was hot, and O from bonding to C or H. The density is an input. So fast a quench leaves far more dangling bonds than a real film has, and the composition may really crystallise or unmix.", "remarks": ["Some of these results are doubtful; see the notes after them."], "cell": "Number 2 of 6. One cell's values scatter about the glass's.", "atoms_in_the_cell": {"H": 69, "N": 21, "O": 15, "Si": 45}, "structure": {"method": "A learned potential's quench, last relaxed in r²SCAN+rVV10 by our DFT code.", "cubic_cell_side_angstrom": 11.617, "positions_angstrom": {"H": [[9.91, 11.07, 10.24], [1.34, 8.23, 9.76], [3.44, 4.81, 3.69], [3.64, 11.31, 2.6], [2.45, 2.87, 10.65], [9.08, 7.73, 11.04], [8.12, 4.71, 8.54], [8.29, 9.31, 1.33], [7.14, 4.7, 1.72], [4.73, 11.59, 8.34], [8.96, 4.49, 0.47], [3.54, 10.21, 6.65], [3.39, 9.44, 10.13], [6.65, 3.25, 5.93], [7.39, 8.18, 8.66], [9.17, 6.68, 4.7], [9.22, 6.75, 8.28], [10.85, 9.78, 7.4], [11.17, 11.39, 0.23], [6.64, 3.24, 3.39], [0.03, 10.01, 1.43], [1.99, 6.24, 9.18], [11.35, 4.05, 0.55], [7.87, 6.01, 9.98], [10.02, 4.9, 10.36], [5.8, 9.32, 9.91], [0.9, 8.01, 4.65], [1.17, 7.95, 1.04], [9.8, 10.19, 2.96], [4.31, 8.06, 8.43], [9.22, 4.34, 4.37], [0.74, 3.92, 3.43], [3.36, 7.28, 3.94], [3.27, 8.0, 0.81], [6.43, 10.77, 1.65], [0.61, 4.21, 9.72], [9.62, 1.48, 8.9], [11.1, 6.19, 1.28], [3.6, 5.91, 7.56], [1.95, 1.96, 3.09], [2.37, 3.79, 1.57], [0.98, 4.08, 7.42], [10.86, 9.42, 9.82], [4.34, 2.59, 6.62], [8.74, 11.53, 1.02], [5.18, 3.74, 0.95], [1.38, 0.08, 3.71], [7.38, 5.31, 4.81], [10.53, 8.68, 4.68], [8.86, 5.13, 6.65], [5.63, 5.86, 3.65], [8.89, 6.21, 2.36], [11.01, 11.17, 8.51], [1.22, 10.24, 10.89], [10.99, 4.23, 5.95], [5.09, 5.42, 5.7], [4.6, 6.01, 0.8], [3.38, 4.57, 10.12], [11.15, 7.42, 11.08], [4.66, 7.52, 2.41], [4.47, 7.62, 6.06], [10.28, 3.48, 8.47], [10.92, 8.08, 2.61], [5.69, 4.83, 8.73], [8.13, 9.58, 10.47], [10.55, 0.68, 2.27], [2.46, 9.58, 3.74], [4.24, 3.11, 4.22], [4.73, 11.11, 0.3]], "N": [[2.98, 0.4, 10.24], [9.64, 11.44, 5.75], [5.28, 1.85, 10.7], [11.05, 1.88, 4.47], [9.06, 2.51, 6.32], [7.02, 0.62, 6.14], [1.98, 2.65, 5.52], [0.4, 1.44, 9.96], [7.66, 0.57, 10.4], [6.38, 7.82, 4.45], [2.12, 8.06, 6.97], [11.13, 6.97, 6.51], [6.32, 9.52, 6.63], [6.88, 2.44, 8.37], [9.83, 2.01, 0.02], [8.83, 8.63, 6.48], [5.71, 11.55, 8.58], [7.22, 2.07, 1.14], [8.34, 10.74, 8.11], [11.57, 1.6, 7.15], [8.38, 1.24, 3.63]], "O": [[5.75, 0.91, 3.21], [1.13, 10.32, 5.8], [6.79, 6.73, 6.73], [3.78, 0.75, 4.92], [6.99, 3.82, 10.68], [0.82, 1.79, 0.96], [7.57, 10.31, 4.33], [1.77, 10.43, 8.39], [9.9, 3.17, 2.41], [1.55, 6.04, 2.65], [3.51, 1.55, 1.08], [2.36, 2.16, 8.21], [1.82, 5.86, 5.32], [4.99, 10.16, 4.32], [1.59, 5.65, 0.01]], "Si": [[1.21, 10.29, 4.14], [4.55, 11.58, 3.71], [6.12, 2.96, 0.13], [2.2, 2.34, 1.54], [11.49, 8.09, 9.8], [11.33, 1.19, 11.51], [6.09, 7.48, 2.78], [3.69, 2.32, 5.33], [1.08, 7.22, 5.88], [6.91, 4.05, 9.04], [2.62, 6.01, 3.88], [6.3, 9.42, 4.92], [2.32, 10.44, 9.94], [6.25, 6.2, 5.16], [3.7, 7.35, 7.28], [6.06, 8.45, 11.08], [8.36, 1.1, 0.25], [6.8, 9.34, 1.5], [2.71, 5.86, 10.41], [4.17, 0.74, 11.4], [8.13, 0.09, 4.9], [10.9, 4.61, 9.2], [9.95, 1.71, 3.13], [9.51, 4.12, 5.8], [7.81, 6.96, 11.1], [7.58, 6.12, 1.66], [9.86, 7.68, 5.53], [7.38, 2.22, 6.71], [2.16, 9.78, 6.94], [11.11, 9.54, 2.73], [9.51, 10.15, 6.95], [7.31, 8.18, 7.2], [8.51, 10.83, 9.81], [1.29, 2.68, 7.1], [10.7, 6.65, 8.16], [6.98, 1.92, 2.85], [10.0, 3.54, 0.81], [4.19, 7.19, 11.58], [6.76, 10.99, 7.35], [10.34, 1.39, 5.98], [6.36, 1.23, 9.49], [0.89, 2.7, 4.24], [2.07, 1.76, 9.76], [11.0, 1.0, 8.66], [0.92, 6.51, 1.23]]}}, "density": {"method": "It's an input.", "g_per_cm3": 1.98}, "pressure": {"method": "The static pressure at that density, in r²SCAN+rVV10 by our DFT code.", "known_error": "It was within 1.5 GPa of VASP's in 19 films. It depends on the quench, and isn't a prediction of a deposited film's stress.", "gpa": 3.3}, "thermal_conductivity": {"method": "Calculated by the harmonic theory of Allen and Feldman, in r²SCAN+rVV10 without spin, by our plane-wave PAW DFT code. That relaxed the cell's atoms again at its volume, to 0.003 eV/Å, and found its force constants by perturbation theory, at 500 eV and the k-point (¼, ¼, ¼). They were interpolated to 4×4×4 wavevectors, with the long-ranged forces of the Born charges. A mode's diffusivity sums its couplings to the others by the heat flux, and we gave that sum's delta function a Gaussian's standard deviation of 1.6 meV, which is four spacings of the lower half of the modes. The modes have Bose–Einstein statistics, and the structure is frozen at every temperature. Anharmonicity, the long free paths of sound waves, any electrons' heat and a film's interfaces are left out.", "known_error": "It failed its check, and can read far too low. For 17 films of silicon nitride, silicon and carbon at room temperature, it gave a median 0.7 of the measured value, and 0.4 to 1.0 for eight in ten. It told them apart no better than one constant does. Hydrogenated silicon came out at a third of the measured value, and a bulk diamond-like carbon at under a tenth. Three carbon films read 0.8 to 1.5 at room temperature, and 0.4 to 0.9 at 100 K.", "at_300_k_w_per_m_k": 0.551, "along_x_y_and_z_at_300_k_w_per_m_k": [0.533, 0.405, 0.716], "by_temperature_w_per_m_k": {"100 K": 0.292, "150 K": 0.382, "200 K": 0.449, "250 K": 0.505, "300 K": 0.551, "400 K": 0.622, "500 K": 0.669, "600 K": 0.701}}, "dielectric_response": {"method": "Perturbation theory in r²SCAN+rVV10 by our DFT code, on a shifted 2×2×2 mesh, with the ions' part from the harmonic modes at Γ. One soft mode can dominate that part in a cell.", "known_error": "These weren't checked against measurements, and defect levels in a quenched cell's gap can inflate them. In 16 cells the electronic constant was a median 7% above that of a method in VASP, and the static one 11%.", "electronic_dielectric_constant": 3.46, "static_dielectric_constant": 5.85, "mean_born_charges_e": {"H": -0.42, "N": -2.31, "O": -1.93, "Si": 2.36}}, "notes_on_the_results": {"remarks": ["The cells together hold free molecules, which a real film might lose: 1 H6Si2."]}, "run_times": ["r²SCAN+rVV10 relaxation, perturbation theory with a field and Allen–Feldman sums in our DFT code (150 atoms): 1,753 s on 16 vCPUs (AMD EPYC)."]}